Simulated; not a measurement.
{"formula": "AlSb", "space_group": "F-43m", "property": "barrier to an ion's migration", "of": {"ion": "Al", "charge": 3, "mechanism": "interstitial", "path": "the easiest"}, "method": {"name": "r²SCAN+rVV10 in a supercell, on paths from nudged elastic bands in the learned potential PET-MAD", "program": "The DFT code, with UPET 0.3.1 and ASE 3.30 for the paths", "known_error": "For insulators' own interstitials we have compared only four barriers with measurements, and plain r²SCAN was 0.2 to 0.4 eV too low for F in three fluorites, and 0.06 for Ag in AgBr."}, "notes": ["The values leave out spin–orbit coupling.", "The remaining notes are on the crystal's structure and ground state.", "The gap in r²SCAN+rVV10 is typically 20 to 30% too narrow, by our tests.", "With spin–orbit coupling a gap in r²SCAN+rVV10 is usually too narrow, so it needn't be nearer the real one than the gap without."], "caution": "Some of these results are doubtful; see the notes after them.", "structure": {"cell": {"a": 6.159}, "sites": [["Al", "4a", 0, 0, 0], ["Sb", "4c", 0.25, 0.25, 0.25]], "relaxed_in": "r²SCAN+rVV10", "starting_structure": "a measured one from the Crystallography Open Database"}, "values": {"barrier_eV": null}, "ground_state": {"method": "r²SCAN+rVV10", "program": "dft", "energy_above_hull_meV_per_atom": 0, "magnetic_order": "none"}, "notes_on_the_results": {"notes": ["No barrier is given, since with the charge of Al as a simple ion, the supercell of one of the interstitial's forms has an empty level that is no higher than the top of the crystal's valence band, so the interstitial wouldn't keep that charge in r²SCAN+rVV10.", "The search ran in the learned potential PET-MAD, in a supercell of 54 atoms that repeats every 13.1 Å, with the crystal's lattice held. The interstitial is made by adding Al³⁺, against a uniform background charge. A real interstitial may take a lower charge than that.", "As the potential relaxes it in this supercell, without DFT, the interstitial can rest in several forms. Form A is at (0.25, 0.25, 0.75), with 4 Al at 2.76 Å and 6 Sb at 3.11 Å. Form B, which is 0.25 eV higher, is at (0.00, 0.00, 0.50), with 4 Sb at 2.73 Å and 6 Al at 3.16 Å.", "Energies are counted from the interstitial's lowest form, and the potential's values, in the same supercell, are in brackets. Those, and the lengths of the hops, come from structures that the potential relaxed and DFT didn't. The interstitial's hop calculated in r²SCAN+rVV10 is one from form A to form B, of 2.66 Å along ⟨111⟩, with its saddle at 0.26 eV (0.90).", "The potential's own energies, on structures that it relaxed and DFT didn't, give 0.90 eV in this supercell. Taken as they stand, DFT's give a path in all three directions at 0.26 eV. That figure fails a check, so it may be far off, and doesn't count as a value.", "In the supercell the potential has 0.90 eV for the saddle that limits its own easiest path, and on the same structures, with no atom moved, a second potential, PET-OMat, has 1.15 eV."]}, "run_times": {"this_property": ["The learned potential PET-MAD, relaxations and nudged elastic bands for an interstitial's hops (55 atoms, at least 2 paths, minima and saddles relaxed again with 325 atoms): 70 s on 16 vCPUs (Intel Xeon).", "The learned potential PET-MAD, finite-difference Hessian to precondition DFT's steps, 2 runs (55 atoms): 53 to 57 s each on 4 vCPUs (AMD EPYC).", "r²SCAN+rVV10 single point, 5 runs (55 atoms, 1 k-point, charged cell): 1.9 to 4.2 min each on 4 vCPUs, summing to 15 min.", "Together these used 86 vCPU-minutes."]}}